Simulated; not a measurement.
{"formula": "Ru2CrSn", "space_group": "Fm-3m", "property": "surface energy and work function", "of": {"face": "(1 1 0)", "termination": "Ru2CrSn, with Ru2CrSn at 2.19 Å beneath it as cut"}, "method": {"name": "r²SCAN on a slab", "program": "dft", "known_error": "In our r²SCAN tests on four faces of Fe and Ni, work functions were 0.25 to 1.0 eV too low, and Fe's mean surface energy matched measurement; other magnets' are untested."}, "notes": ["Those differ slightly, which adds to the error of any difference between the runs, and can by itself fail a check.", "The slab was started in the crystal's magnetic order, and no other was tried at the face.", "The surface stress is rough: in our test on one face of a metal, it went from 0.8 to 1.9 N/m with the mesh and the thickness.", "The moments are sizes, for each element's outermost atoms, however deep those lie. Each is within a sphere whose radius is about 0.4 of its atom's shortest bond, so a change in that bond at the face changes the value by that alone.", "The cut breaks 14.8 Cr–Sn (3.09 Å), 14.8 Ru–Cr (2.68 Å), 14.8 Ru–Ru (3.09 Å) and 14.8 Ru–Sn (2.68 Å) bonds per nm², for the two new faces together.", "The slab is bare and stoichiometric. A learned potential (PET-OMat) chose its cut and starting positions, from which r²SCAN relaxed it. A reconstruction may have been missed, and no other thickness was tried.", "The values leave out spin–orbit coupling.", "The remaining notes are on the crystal's structure and ground state.", "r²SCAN can give a metal moments that are too large, or that the real one lacks, and can choose the wrong order."], "structure": {"cell": {"a": 6.189}, "sites": [["Ru", "8c", 0.25, 0.25, 0.25], ["Cr", "4a", 0, 0, 0], ["Sn", "4b", 0.5, 0.5, 0.5]], "relaxed_in": "r²SCAN", "starting_structure": "a calculated one from the Materials Cloud three-dimensional crystals database, as copied in the data set Massive Atomic Diversity", "slab": {"atoms": 48, "thickness_A": 13.1, "surface_cell": {"a": 7.58, "b": 7.58, "gamma": 70.5}}}, "values": {"surface_energy_J_per_m2": 2.14, "work_function_eV": 4.43, "tensile_surface_stress_averaged_over_directions_N_per_m": 2.8, "outer_atoms_move_out_from_slab_middle_A": {"Ru": -0.13, "Cr": -0.1, "Sn": 0.25}, "moment_within_spheres_of_topmost_atoms_μB": {"Cr": 2.84}, "their_moment_within_spheres_in_the_crystal_μB": {"Cr": 2.57}}, "ground_state": {"method": "r²SCAN", "program": "dft", "energy_above_hull_meV_per_atom": 0, "magnetic_order": "antiferromagnetic"}, "notes_on_the_results": {"notes": ["The remaining notes are on the crystal's structure and ground state.", "Spin–orbit coupling takes the ground state's density of states at the Fermi level from 0.04 to 0.43 per eV per atom."]}, "run_times": {"this_property": ["The learned potential PET-OMat, first guess at the structure, which DFT may not use (16 atoms): 8 s on 4 vCPUs (Intel Xeon).", "The learned potential PET-OMat, screening and relaxations of candidate slabs, 3 runs (at most 96 atoms): from 33 s (1 face) to 2.4 min (7 faces) on 16 vCPUs (AMD EPYC), summing to 4.0 min.", "r²SCAN relaxation in a fixed cell, 3 runs (spin-polarised, cell with vacuum, 5 steps): from 1.8 min (32 atoms, 36 k-points) to 2.4 min (48 atoms, 25 k-points) on 16 vCPUs (AMD EPYC), summing to 6.5 min.", "r²SCAN single point, 8 runs (spin-polarised): from 79 s (16 atoms, 891 k-points) to 12 min (48 atoms, 56 k-points, cell with vacuum) on 16 vCPUs (AMD EPYC), summing to 34 min.", "r²SCAN relaxation in a fixed cell, with its SCF unconverged (48 atoms, 25 k-points, spin-polarised, cell with vacuum, 2 steps): 1.9 h on 16 vCPUs (AMD EPYC).", "r²SCAN relaxation in a fixed cell (48 atoms, 25 k-points, spin-polarised, cell with vacuum, 10 steps): 7.8 h on 32 vCPUs (Intel Xeon).", "r²SCAN relaxation in a fixed cell (48 atoms, 25 k-points, spin-polarised, cell with vacuum, 6 steps): 60 min on 16 vCPUs (AMD EPYC).", "Together these used 308 vCPU-hours.", "These runs were for 5 cuts of its faces together."]}}